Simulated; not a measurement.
{"formula": "KScSe4", "space_group": "P4/nbm", "property": "refractive index and optical absorption", "method": {"name": "r²SCAN+rVV10 by independent particles, moved to HSE06's gap, without excitons, local fields, phonons or spin–orbit coupling", "program": "dft", "known_error": "In our tests on 54 crystals with direct gaps over 1.2 eV, it missed the refractive index measured below the gap by 3% on average, while Abbe numbers were about a quarter too high, and absorption near the edge was often only half the measured."}, "notes": ["Local fields, which are strong in a molecule or a molecular ion, would lower the index most along its bonds, and can halve the birefringence."], "caution": "Some of these results are doubtful; see the notes after them.", "values": {"refractive_index_at_long_wavelengths": 2.8, "electronic_permittivity": 7.85, "refractive_index_at_589_nm": 3.25, "refractive_index_at_589_nm_by_polarisation": {"across c": 3.58, "along c": 2.47}, "birefringence_at_long_wavelengths": 0.726, "birefringence_at_589_nm": 1.113, "abbe_number": null, "onset_of_direct_absorption_at_1_per_μm_eV": 2.31, "onset_above_band_gap_eV": 1.4, "onset_of_direct_absorption_at_10_per_μm_eV": 2.4, "direct_absorption_at_589_nm_per_μm": 0.0095, "efficiency_of_an_ideal_solar_cell_0.5_μm_thick_by_direct_absorption_percent": 4.8}, "structure": {"origin_choice": 2, "cell": {"a": 6.066, "c": 8.042}, "sites": [["K", "2a", 0.25, 0.25, 0], ["Sc", "2b", 0.25, 0.25, 0.5], ["Se", "8m", 0.11, 0.89, 0.2995]], "relaxed_in": "r²SCAN+rVV10", "starting_structure": "a calculated one, made by putting other elements into a structure from the Materials Project or the Crystallography Open Database and relaxing it with the learned potential PET-OMat"}, "ground_state": {"method": "r²SCAN+rVV10", "program": "dft", "energy_above_hull_meV_per_atom": 28, "magnetic_order": "none"}, "notes_on_the_results": {"notes": ["Every transition is moved up by 0.56 eV, which makes the least direct gap 1.67 eV, as in HSE06. The band gap in HSE06 is 0.91 eV, and without phonons nothing is absorbed between the two.", "The transition across r²SCAN+rVV10's least direct gap, at Γ, is forbidden or nearly so: its Kane energy 2|p|²/m is under 0.01 eV. The first transition at that point whose mean Kane energy is 1 eV or more lies 0.73 eV higher.", "Direct absorption that is under 1 per μm, but can still matter in a thick piece, begins at the least direct gap of 1.67 eV.", "Some polarisation reaches 1 per μm at 2.31 eV, and at 2.45 eV all of them do, a spread of 0.15 eV. By axis, it is first reached at 2.31 eV across c and 2.45 eV along c.", "Up to 9 eV, the mean ε₂, smoothed by 0.1 eV, has peaks of 6.2 at 3.1 eV, 14 at 4.2 eV and 5.6 at 7.3 eV.", "Light of 589 nm lies above the direct gap, so the index there is the real part of a complex one, which we haven't tested and which can change fast with the wavelength. The mean index rises by 0.3988 from 656 to 486 nm, for an Abbe number of 5.7, which doesn't count, since the crystal absorbs at or near those wavelengths.", "Sunlight (AM1.5G) offers 52.1 mA/cm² above the band gap of 0.91 eV, of which a film 500 nm thick on a mirror, with no reflection at its front, absorbs 9.0 by direct transitions. With only the radiative loss of a perfect absorber with that gap, a film's efficiency would be 4.8%. With so indirect a gap a real film also absorbs with a phonon's help, as silicon does, and could be far more efficient.", "The onsets share the error of HSE06's gap. In our tests on 27 semiconductors to which it gave under 1 eV, HSE06 missed the measured gap by 0.2 eV on average.", "The remaining notes are on the crystal's structure and ground state.", "In r²SCAN+rVV10, a gap as narrow as this crystal's is often half the real one, or less."]}, "run_times": {"this_property": ["HSE06 single point with band energies (12 atoms, 64 k-points, bands at 1 k-point): 30 s on 16 vCPUs (Intel Xeon).", "r²SCAN+rVV10 single point with independent-particle optics (12 atoms, 96 k-points, 48-point k-mesh for the optics, 149 bands, k·p interpolation between the k-points): 59 s on 4 vCPUs (Intel Xeon).", "r²SCAN+rVV10 single point with independent-particle optics (12 atoms, 96 k-points, 1 k-point for the optics, 29 empty bands): 30 s on 4 vCPUs (Intel Xeon).", "Together these used 14 vCPU-minutes."]}}